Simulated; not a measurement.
{"formula": "La3IrAg", "space_group": "Pnma", "property": "plasma frequency and Fermi velocity", "method": {"name": "r²SCAN", "program": "The DFT code and BoltzTraP2 26.3.1", "known_error": "In our tests on 28 metals, its plasma frequencies missed the measured ones by 13% in the median and were mostly too high, most of all in the magnets Fe and FeSn, at 1.7 and 2.6 times the measured."}, "notes": ["BoltzTraP2 interpolated the bands from 1120 irreducible k-points. The sums over the Fermi surface are at 300 K, without spin–orbit coupling. The plasma frequency is Drude's, unscreened. All electrons are taken to have one mean free path λ, which isn't calculated. Correlations that make electrons heavier are left out."], "structure": {"cell": {"a": 8.447, "b": 4.773, "c": 14.734}, "sites": [["La", "4c", 0.0051, 0.25, 0.1085], ["La", "4c", 0.1454, 0.25, 0.5199], ["La", "4c", 0.3332, 0.25, 0.7901], ["Ir", "4c", 0.1924, 0.25, 0.9498], ["Ag", "4c", 0.3877, 0.25, 0.1732]], "relaxed_in": "r²SCAN", "starting_structure": "a calculated one from the Alexandria database"}, "values": {"plasma_frequency_eV": 2.18, "rms_fermi_velocity_1e5_m_per_s": 2.51, "resistivity_times_mean_free_path_1e-16_ohm_m2": 28.4, "lowest_plasma_frequency_eV": 1.8, "highest_plasma_frequency_eV": 2.73, "resistivity_times_mean_free_path_along_best_axis_1e-16_ohm_m2": 18.8, "resistivity_times_mean_free_path_along_worst_axis_1e-16_ohm_m2": 40.5}, "ground_state": {"method": "r²SCAN", "program": "dft", "energy_above_hull_meV_per_atom": 5, "magnetic_order": "none"}, "notes_on_the_results": {"notes": ["The plasma frequency is 2.73 eV along b, 1.89 along c and 1.80 along a, with a root mean square of 2.18. On their own k-mesh, these sums have 0.86 states per eV and atom at the Fermi level.", "The resistivity times λ is 18.8 × 10⁻¹⁶ Ω m² along b, 35.8 along c and 40.5 along a, with a harmonic mean of 28.4."]}, "run_times": {"this_property": ["r²SCAN single point with band energies, 10 runs (20 atoms, 72 k-points): from 32 s (bands at 36 k-points) to 2.9 min (bands at 320 k-points) on 16 vCPUs (Intel Xeon), summing to 18 min.", "BoltzTraP2, band interpolation and Boltzmann transport, 5 runs (20 atoms, 13 bands): from 2 s (36 irreducible k-points) to 8 s (1,120 irreducible k-points) on 4 vCPUs (AMD EPYC), summing to 17 s.", "Together these used 4.9 vCPU-hours."]}}